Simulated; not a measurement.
{"formula": "MgAl2O4", "space_group": "Cmcm", "property": "point defect", "of": {"defect": "Si on Al's site"}, "method": {"name": "HSE06 supercell at one k-point, with the atoms held where r²SCAN left them after a search in PBEsol, and corrected for its size", "program": "VASP 6.6.1, with our DFT code for the band gap and the permittivities, and pydefect 0.10.1 for the correction", "known_error": "Twenty donors' levels were 0.13 eV from measured ones on average, but the eight deeper than 0.1 eV were 0.3 off and the worst 1.2."}, "notes": ["Charges from +1 to −1 were calculated, in a supercell of 112 atoms whose images lie 10.7 Å apart. There, at one mean-value k-point, away from Γ, VASP relaxed nine defect structures with PBEsol, and then, with r²SCAN, the best at each charge that the defect held. A relaxation stops, often at its first step in the second functional, once it is predicted to gain under 4 meV more in the first or 8 meV in the second, and that gain is counted. One that runs out of steps may have up to 50 meV left. The size correction (after Kumagai and Oba) uses a static permittivity of 11.5 to 18.4 by axis.", "Only the nearest neighbours are listed, so longer bonds may be left out.", "The remaining notes are on the crystal's structure and ground state.", "The gap in r²SCAN is typically 20 to 30% too narrow, by our tests."], "caution": "Some of these results are doubtful; see the notes after them.", "structure": {"cell": {"a": 2.775, "b": 9.17, "c": 9.372}, "sites": [["Mg", "4c", 0, 0.1113, 0.25], ["Al", "8f", 0, 0.3656, 0.0731], ["O", "4a", 0, 0, 0], ["O", "4c", 0, 0.4518, 0.25], ["O", "8f", 0, 0.2699, 0.6101]], "relaxed_in": "r²SCAN", "starting_structure": "a calculated one from the Open Quantum Materials Database"}, "values": {"host_band_gap_eV": 7.12, "stable_charges": [1, -1], "transition_levels": [{"charges": "+1/-1", "above_valence_band_eV": 5.99, "below_conduction_band_eV": 1.12}]}, "ground_state": {"method": "r²SCAN", "program": "our DFT code", "energy_above_hull_meV_per_atom": 97, "magnetic_order": "none"}, "notes_on_the_results": {"notes": ["VASP then ran HSE06 on three of the defect's structures and on the perfect cell, with the atoms held. Those are the states that were stable in r²SCAN or might become so, and the hybrid hasn't tested any other charge. The valence-band top is the perfect cell's highest level, moved by r²SCAN's step from its k-point to the true top, and the gap of 7.1 eV is HSE06's by our DFT code.", "As the Fermi level rises through the gap, the defect's charge goes from +1 to −1. (+1/−1) lies 5.99 eV above the valence-band top and 1.12 eV below the conduction-band bottom. It takes more than one electron at once (negative U), and there the charge 0 lies 0.43 eV higher.", "Counting from the valence-band top, the study from r²SCAN's energies, in the same gap, has (+1/0) at 5.50 eV; (0/−1) unsettled at 6.77 eV. That study's energy at a charge of 0 isn't plain r²SCAN's, whose self-interaction tends to spread a carrier. The trapped electron's energy is taken from its orbital, as calculated in the same structure without that carrier. Not all of that study's levels are settled.", "At a charge of +1, it has 6 O at 1.75 to 1.88 Å, where Al had 6 O at 1.84 to 1.98 Å. At a charge of −1, it has 3 O at 1.74 Å, where Al had 6 O at 1.84 to 1.98 Å (of which 3 O are now 2.32 to 2.51 Å away), and lies 0.3 Å off the site.", "With self-interaction taken out, the study in r²SCAN traps an electron 1.62 eV from the conduction-band bottom, at a charge of 0. Methods can differ by half an eV or more on such a carrier, even on one structure.", "HSE06 often makes so wide a gap too narrow, by a few tenths of an eV or, in the widest, by over 2 eV, so levels may lie further from one edge or both than is given, and one just inside the true gap may be missed.", "The remaining notes are on the crystal's structure and ground state.", "The crystal lies 97 meV per atom above another structure of this formula, a measured one (COD 9005807) in space group Fd-3m."]}, "run_times": {"this_property": ["Our DFT code, r²SCAN single point (14 atoms, 80 k-points): 6 s on 4 vCPUs (AMD EPYC).", "Our DFT code, HSE06 single point with band energies (14 atoms, 40 k-points, bands at 3 k-points): 22 s on 16 vCPUs (AMD EPYC).", "Our DFT code, r²SCAN single point with band energies (14 atoms, 225 k-points, bands at 4 k-points): 14 s on 4 vCPUs (Intel Xeon).", "Our DFT code, r²SCAN DFPT Γ-point phonons, permittivity and Born charges with their ground state (14 atoms, 80 k-points, further k-points of its own for the field's response): 14 s on 16 vCPUs (AMD EPYC).", "pydefect, finite-size charge corrections, 16 runs: 2 to 3 s each on 4 vCPUs, summing to 38 s.", "Its runs, timed or not, include those on the perfect crystal, and the semilocal search for the defect's structures."]}}